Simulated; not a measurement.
{"material": "amorphous Hf₀.₉Al₀.₁O₁.₁₉N₀.₅₁ on Ga₂AsP", "family": "amorphous insulators on silicon, germanium and other cubic channels", "design": {"channel": "Ga2AsP", "host": "Hf", "guest": "Al", "share": 0.1, "nitrogen": 0.3}, "what": "one periodic stack of amorphous Hf₀.₉Al₀.₁O₁.₁₉N₀.₅₁ and Ga₂AsP(001), with two interfaces", "formula": "Al5Ga48Hf42As20N27O63P20", "method": "A stack is periodic, with two abrupt interfaces on Ga₂AsP(001), and has no native oxide, interlayer, hydrogen or fixed charge. Both of the channel's faces end in Ga. The insulator has just enough extra anions to take the electrons of the faces' cut bonds. The channel is an unstrained, ordered cell of eight atoms, and not a random alloy. The insulator was melted and quenched between the faces by the learned potential PET-MAD, with every mass set to 25 u, under restraints that keep the channel whole, its back bonds free of anions, the anions apart and the film unpolarised. Then r²SCAN relaxed it for up to about eight steps at one k-point, with the channel's inner planes held, and lined up the two sides by the potentials at their atoms. The insulator's edges are medians over 6 cells of the glass alone, which PET-MAD quenched and r²SCAN relaxed. They are from PBE0 with 1/ε∞ of exact exchange, in one snapshot of PET-MAD's zero-point and 300 K vibrations. The channel's edges are HSE06's at r²SCAN's lattice, with the valence edge raised as spin–orbit coupling raises r²SCAN's. The code is our DFT code, but for the channel's lattice and spin–orbit shift and the glass's ε∞, which are VASP's.", "check_against_measurements": {"summary": "This method failed its check, against internal photoemission from one group on 12 channels and photoemission from seven groups on silicon. Between channels, a change in the insulator's conduction edge over the channel's valence edge was 0.68 eV off (root mean square), where 0.5 was allowed and predicting no change gives 0.70. A change of insulator was 0.69 eV off for electrons, against 0.64, and 0.87 for holes, against 0.92. Without silica, both were about twice as far off as predicting no change. Against internal photoemission, the conduction edges of insulators other than silica lay 0.5 eV too low on silicon, on average, and 0.5 eV too high on germanium. Barriers for holes were 0.7 eV too high on average, and Al₂O₃'s and HfO₂'s on silicon 0.9 to 2.3 eV too high. Nine of the alloy channels weren't compared, SiGe among them. The channel's gap, which the barrier for electrons subtracts, is unchecked, as are the density, the permittivity and the bonds.", "properties": {}}, "caveats": ["The potential feels no long-range field, and it sets where the ions near the interface end up, and so the interface's dipole. Melting eight pairs again in r²SCAN moved their mean barriers by up to 0.7 eV, and the standard errors leave that out.", "A stack has a gap if r²SCAN gives it over 0.3 eV at its one k-point. The others are averaged in, and the mean is unsound if they are the majority.", "By our own rule, a cell is partly crystallised if its cations' strongest Bragg peak is over half a perfect crystal's. Glassy ones have 0.15 to 0.4 of it, and some lie between.", "The hybrid's gaps of these glasses can miss those of real films by about 2 eV either way. Silica's is 9.9 eV against a measured 8.9 (Afanas'ev and Stesmans, 2000)."], "this_stack": {"electron_barrier_ev": 1.358, "hole_barrier_ev": 1.208, "r2scan_gap_at_one_k_point_ev": 0.075}, "mean_of_all_stacks": {"electron_barrier_ev": 0.933, "hole_barrier_ev": 1.633, "percent_with_a_gap": 90.0}, "partly_crystallised": false, "strongest_bragg_peak_of_the_cations": 0.196, "mean_atom_of_the_channel_faces": {"bonds_to_insulator_anions": 1.812, "bonds_to_insulator_cations": 0.062, "bonds_along_the_face": 0.125, "share_with_under_four_bonds": 0.125}, "largest_force_left_ev_angstrom": 0.057, "quench_ps": 13.8, "structure_from_learned_potential": {"lattice_angstrom": [[11.115, 0.0, 0.0], [0.0, 11.115, 0.0], [0.0, 0.0, 30.655]], "sites_fractional": [["Ga", 0.0161, 0.0023, 0.4506], ["Ga", 0.1451, 0.192, 0.4597], ["Ga", 0.0417, 0.5356, 0.4503], ["Ga", 0.2778, 0.7655, 0.4446], ["Ga", 0.4793, 0.9805, 0.4442], ["Ga", 0.7058, 0.2133, 0.4552], ["Ga", 0.5042, 0.5068, 0.4666], ["Ga", 0.7211, 0.7251, 0.4568], ["P", 0.1248, 0.3711, 0.4115], ["As", 0.3541, 0.1328, 0.4124], ["P", 0.1285, 0.874, 0.4056], ["As", 0.3879, 0.6145, 0.4056], ["P", 0.614, 0.3725, 0.4146], ["As", 0.8685, 0.1231, 0.4086], ["P", 0.6285, 0.8687, 0.4059], ["As", 0.8733, 0.6248, 0.4098], ["Ga", 0.9996, 0.2524, 0.364], ["Ga", 0.2473, 0.0049, 0.3625], ["Ga", 0.0021, 0.7491, 0.3627], ["Ga", 0.2486, 0.497, 0.3641], ["Ga", 0.4948, 0.2471, 0.3664], ["Ga", 0.745, 0.997, 0.3623], ["Ga", 0.506, 0.7467, 0.3618], ["Ga", 0.7427, 0.4928, 0.3656], ["P", 0.125, 0.125, 0.3173], ["As", 0.375, 0.375, 0.3173], ["P", 0.125, 0.625, 0.3173], ["As", 0.375, 0.875, 0.3173], ["P", 0.625, 0.125, 0.3173], ["As", 0.875, 0.375, 0.3173], ["P", 0.625, 0.625, 0.3173], ["As", 0.875, 0.875, 0.3173], ["Ga", 0.0044, 0.0, 0.2719], ["Ga", 0.2456, 0.25, 0.2719], ["Ga", 0.0044, 0.5, 0.2719], ["Ga", 0.2456, 0.75, 0.2719], ["Ga", 0.5044, 0.0, 0.2719], ["Ga", 0.7456, 0.25, 0.2719], ["Ga", 0.5044, 0.5, 0.2719], ["Ga", 0.7456, 0.75, 0.2719], ["P", 0.125, 0.375, 0.2266], ["As", 0.375, 0.125, 0.2266], ["P", 0.125, 0.875, 0.2266], ["As", 0.375, 0.625, 0.2266], ["P", 0.625, 0.375, 0.2266], ["As", 0.875, 0.125, 0.2266], ["P", 0.625, 0.875, 0.2266], ["As", 0.875, 0.625, 0.2266], ["Ga", 0.0044, 0.25, 0.1813], ["Ga", 0.2456, 0.0, 0.1813], ["Ga", 0.0044, 0.75, 0.1813], ["Ga", 0.2456, 0.5, 0.1813], ["Ga", 0.5044, 0.25, 0.1813], ["Ga", 0.7456, 0.0, 0.1813], ["Ga", 0.5044, 0.75, 0.1813], ["Ga", 0.7456, 0.5, 0.1813], ["P", 0.125, 0.125, 0.136], ["As", 0.375, 0.375, 0.136], ["P", 0.125, 0.625, 0.136], ["As", 0.375, 0.875, 0.136], ["P", 0.625, 0.125, 0.136], ["As", 0.875, 0.375, 0.136], ["P", 0.625, 0.625, 0.136], ["As", 0.875, 0.875, 0.136], ["Ga", 0.0048, 0.9953, 0.0899], ["Ga", 0.2481, 0.2479, 0.0895], ["Ga", 0.0073, 0.4986, 0.0901], ["Ga", 0.2483, 0.7548, 0.0898], ["Ga", 0.4976, 0.0024, 0.0861], ["Ga", 0.746, 0.2482, 0.0937], ["Ga", 0.5083, 0.5002, 0.0931], ["Ga", 0.7467, 0.7549, 0.0873], ["P", 0.1322, 0.3761, 0.0442], ["As", 0.3665, 0.1309, 0.0374], ["P", 0.1281, 0.8806, 0.04], ["As", 0.3813, 0.6242, 0.0471], ["P", 0.6247, 0.3708, 0.0515], ["As", 0.8716, 0.1246, 0.049], ["P", 0.6308, 0.8889, 0.0362], ["As", 0.8849, 0.6267, 0.0405], ["Ga", 0.9925, 0.2577, 0.0054], ["Ga", 0.2033, 0.0425, 0.9901], ["Ga", 0.0715, 0.6986, 0.0051], ["Ga", 0.2724, 0.484, 0.9983], ["Ga", 0.5036, 0.2676, 0.9966], ["Ga", 0.7294, 0.0615, 0.9927], ["Ga", 0.5147, 0.7407, 0.0022], ["Ga", 0.7724, 0.4631, 0.0085], ["Hf", 0.8702, 0.2756, 0.8195], ["Hf", 0.6292, 0.0628, 0.5373], ["O", 0.683, 0.4763, 0.9572], ["O", 0.8681, 0.7647, 0.5949], ["O", 0.626, 0.7015, 0.5747], ["O", 0.8613, 0.7654, 0.8939], ["Hf", 0.9674, 0.1064, 0.9087], ["Hf", 0.217, 0.5697, 0.5285], ["O", 0.2744, 0.7453, 0.7406], ["Al", 0.205, 0.6812, 0.9196], ["Hf", 0.3854, 0.4073, 0.7528], ["N", 0.4682, 0.5529, 0.7834], ["Hf", 0.1722, 0.3042, 0.6853], ["Al", 0.6884, 0.6104, 0.533], ["N", 0.2499, 0.9631, 0.7064], ["O", 0.7028, 0.3656, 0.6287], ["N", 0.2886, 0.1841, 0.6531], ["O", 0.0707, 0.2283, 0.5191], ["O", 0.5856, 0.1782, 0.7301], ["Hf", 0.1774, 0.1724, 0.8142], ["N", 0.0951, 0.8048, 0.6519], ["O", 0.2279, 0.4116, 0.5631], ["Hf", 0.7913, 0.6921, 0.8378], ["Hf", 0.9157, 0.1344, 0.5369], ["Hf", 0.1151, 0.9943, 0.6563], ["O", 0.6728, 0.1231, 0.6562], ["O", 0.1625, 0.5979, 0.8711], ["N", 0.2873, 0.0209, 0.8066], ["Hf", 0.5581, 0.4424, 0.8346], ["N", 0.7873, 0.0284, 0.5734], ["Hf", 0.5222, 0.777, 0.8867], ["Hf", 0.1898, 0.8947, 0.7676], ["N", 0.9554, 0.4098, 0.7884], ["Hf", 0.2277, 0.7638, 0.6057], ["Hf", 0.8951, 0.5207, 0.7428], ["N", 0.3961, 0.8569, 0.4756], ["O", 0.7856, 0.447, 0.7004], ["O", 0.8706, 0.3487, 0.9784], ["O", 0.7799, 0.4936, 0.5539], ["Hf", 0.7688, 0.9802, 0.8089], ["O", 0.4832, 0.3047, 0.7977], ["Hf", 0.698, 0.3313, 0.5628], ["N", 0.8763, 0.2504, 0.8877], ["O", 0.5527, 0.2027, 0.5732], ["N", 0.1855, 0.7974, 0.824], ["N", 0.76, 0.2133, 0.5137], ["Hf", 0.6235, 0.9925, 0.6999], ["Al", 0.6252, 0.2131, 0.7864], ["O", 0.1147, 0.0699, 0.8692], ["O", 0.1113, 0.8129, 0.9096], ["Hf", 0.8306, 0.866, 0.5392], ["O", 0.0154, 0.6628, 0.7455], ["Al", 0.796, 0.9019, 0.9109], ["O", 0.8479, 0.0044, 0.9509], ["O", 0.6633, 0.887, 0.5134], ["O", 0.517, 0.6801, 0.9459], ["Hf", 0.9405, 0.5971, 0.5522], ["O", 0.5369, 0.7797, 0.7217], ["O", 0.4474, 0.4359, 0.6033], ["Hf", 0.382, 0.8279, 0.693], ["O", 0.0384, 0.0977, 0.6009], ["O", 0.6455, 0.8705, 0.9146], ["O", 0.4872, 0.9597, 0.5633], ["O", 0.7043, 0.3547, 0.8069], ["O", 0.7572, 0.6432, 0.7706], ["Hf", 0.8448, 0.1083, 0.6319], ["O", 0.5732, 0.4046, 0.5229], ["O", 0.6249, 0.6265, 0.8528], ["O", 0.9451, 0.5964, 0.8415], ["O", 0.6012, 0.0811, 0.8196], ["Hf", 0.3876, 0.0761, 0.6026], ["O", 0.853, 0.0017, 0.869], ["N", 0.341, 0.6898, 0.652], ["O", 0.0199, 0.164, 0.789], ["Hf", 0.317, 0.6414, 0.8269], ["O", 0.2552, 0.9477, 0.608], ["Hf", 0.0314, 0.7559, 0.8543], ["O", 0.5141, 0.3973, 0.7042], ["O", 0.0272, 0.9378, 0.7458], ["O", 0.0691, 0.1453, 0.9663], ["Hf", 0.8964, 0.8138, 0.7397], ["O", 0.4152, 0.536, 0.8714], ["Hf", 0.3565, 0.1056, 0.7106], ["Hf", 0.9035, 0.3889, 0.6468], ["Hf", 0.4082, 0.3499, 0.55], ["Hf", 0.1775, 0.5935, 0.7212], ["O", 0.3637, 0.4671, 0.4991], ["Hf", 0.7034, 0.7205, 0.6358], ["Hf", 0.6732, 0.2979, 0.6877], ["O", 0.9303, 0.5576, 0.621], ["O", 0.5829, 0.0961, 0.4738], ["Hf", 0.7322, 0.3077, 0.9297], ["N", 0.7686, 0.9458, 0.7398], ["O", 0.6585, 0.8785, 0.6515], ["O", 0.4399, 0.7769, 0.8143], ["O", 0.4546, 0.9973, 0.664], ["N", 0.8281, 0.6956, 0.5099], ["N", 0.1772, 0.6106, 0.971], ["N", 0.4046, 0.3988, 0.9719], ["Hf", 0.1537, 0.2469, 0.5774], ["O", 0.5964, 0.6047, 0.6618], ["O", 0.3325, 0.7494, 0.8943], ["Hf", 0.4408, 0.5236, 0.6573], ["O", 0.9287, 0.9944, 0.6713], ["O", 0.034, 0.4626, 0.7003], ["O", 0.8745, 0.2664, 0.5913], ["O", 0.1713, 0.6447, 0.4694], ["N", 0.2209, 0.5224, 0.7828], ["O", 0.0781, 0.336, 0.6311], ["Hf", 0.9229, 0.106, 0.7309], ["Hf", 0.4898, 0.7934, 0.5271], ["N", 0.7935, 0.1518, 0.7809], ["N", 0.6394, 0.187, 0.9671], ["Hf", 0.5749, 0.6968, 0.7754], ["O", 0.3445, 0.7, 0.5509], ["O", 0.0353, 0.4978, 0.5099], ["N", 0.9433, 0.9739, 0.5045], ["N", 0.8613, 0.2335, 0.6856], ["O", 0.8528, 0.7183, 0.6812], ["N", 0.1057, 0.6672, 0.5702], ["N", 0.2855, 0.4596, 0.6961], ["O", 0.4736, 0.9847, 0.745], ["O", 0.6458, 0.8401, 0.8208], ["O", 0.086, 0.1496, 0.7017], ["Hf", 0.5089, 0.4907, 0.9307], ["Al", 0.9658, 0.7137, 0.6381], ["O", 0.2632, 0.9883, 0.9397], ["Hf", 0.4661, 0.9678, 0.8111], ["N", 0.3141, 0.1861, 0.5577], ["Hf", 0.0915, 0.4727, 0.8267], ["O", 0.274, 0.2454, 0.7496], ["O", 0.1653, 0.3226, 0.8467], ["N", 0.5901, 0.3649, 0.8921], ["Hf", 0.2501, 0.9293, 0.8806], ["N", 0.8951, 0.8255, 0.8088], ["N", 0.5875, 0.6467, 0.4873], ["O", 0.4362, 0.9414, 0.8755]]}, "structure_after_r2scan": {"lattice_angstrom": [[11.115, 0.0, 0.0], [0.0, 11.115, 0.0], [0.0, 0.0, 30.655]], "sites_fractional": [["Ga", 0.0163, 0.0012, 0.4508], ["Ga", 0.1473, 0.1931, 0.459], ["Ga", 0.0473, 0.5413, 0.4523], ["Ga", 0.2781, 0.7675, 0.4485], ["Ga", 0.4792, 0.976, 0.447], ["Ga", 0.6958, 0.2125, 0.4546], ["Ga", 0.5037, 0.5038, 0.4719], ["Ga", 0.7207, 0.7271, 0.4582], ["P", 0.1262, 0.3745, 0.4119], ["As", 0.3554, 0.1287, 0.4122], ["P", 0.1293, 0.8716, 0.4059], ["As", 0.3872, 0.6132, 0.4072], ["P", 0.6104, 0.3742, 0.4143], ["As", 0.8664, 0.1243, 0.409], ["P", 0.6279, 0.8674, 0.4064], ["As", 0.8747, 0.6245, 0.4107], ["Ga", 0.0003, 0.253, 0.3647], ["Ga", 0.245, 0.0028, 0.3625], ["Ga", 0.0015, 0.7475, 0.3631], ["Ga", 0.2481, 0.499, 0.364], ["Ga", 0.4949, 0.2479, 0.3662], ["Ga", 0.7438, 0.9974, 0.3627], ["Ga", 0.5044, 0.7452, 0.3625], ["Ga", 0.7428, 0.4936, 0.3661], ["P", 0.125, 0.125, 0.3173], ["As", 0.375, 0.375, 0.3173], ["P", 0.125, 0.625, 0.3173], ["As", 0.375, 0.875, 0.3173], ["P", 0.625, 0.125, 0.3173], ["As", 0.875, 0.375, 0.3173], ["P", 0.625, 0.625, 0.3173], ["As", 0.875, 0.875, 0.3173], ["Ga", 0.0044, 0.0, 0.2719], ["Ga", 0.2456, 0.25, 0.2719], ["Ga", 0.0044, 0.5, 0.2719], ["Ga", 0.2456, 0.75, 0.2719], ["Ga", 0.5044, 0.0, 0.2719], ["Ga", 0.7456, 0.25, 0.2719], ["Ga", 0.5044, 0.5, 0.2719], ["Ga", 0.7456, 0.75, 0.2719], ["P", 0.125, 0.375, 0.2266], ["As", 0.375, 0.125, 0.2266], ["P", 0.125, 0.875, 0.2266], ["As", 0.375, 0.625, 0.2266], ["P", 0.625, 0.375, 0.2266], ["As", 0.875, 0.125, 0.2266], ["P", 0.625, 0.875, 0.2266], ["As", 0.875, 0.625, 0.2266], ["Ga", 0.0044, 0.25, 0.1813], ["Ga", 0.2456, 0.0, 0.1813], ["Ga", 0.0044, 0.75, 0.1813], ["Ga", 0.2456, 0.5, 0.1813], ["Ga", 0.5044, 0.25, 0.1813], ["Ga", 0.7456, 0.0, 0.1813], ["Ga", 0.5044, 0.75, 0.1813], ["Ga", 0.7456, 0.5, 0.1813], ["P", 0.125, 0.125, 0.136], ["As", 0.375, 0.375, 0.136], ["P", 0.125, 0.625, 0.136], ["As", 0.375, 0.875, 0.136], ["P", 0.625, 0.125, 0.136], ["As", 0.875, 0.375, 0.136], ["P", 0.625, 0.625, 0.136], ["As", 0.875, 0.875, 0.136], ["Ga", 0.0041, 0.9949, 0.0899], ["Ga", 0.2478, 0.2485, 0.09], ["Ga", 0.0072, 0.4998, 0.0898], ["Ga", 0.2475, 0.7547, 0.0897], ["Ga", 0.4987, 0.0025, 0.0864], ["Ga", 0.7458, 0.2471, 0.0935], ["Ga", 0.508, 0.5007, 0.0928], ["Ga", 0.7477, 0.7543, 0.0868], ["P", 0.1324, 0.3762, 0.0448], ["As", 0.3679, 0.132, 0.0392], ["P", 0.1263, 0.8788, 0.0406], ["As", 0.3795, 0.6237, 0.0471], ["P", 0.6243, 0.3699, 0.0516], ["As", 0.8713, 0.1233, 0.0487], ["P", 0.6326, 0.8908, 0.0367], ["As", 0.8849, 0.6258, 0.0398], ["Ga", 0.9936, 0.2569, 0.0056], ["Ga", 0.2014, 0.0445, 0.9938], ["Ga", 0.0698, 0.6989, 0.0028], ["Ga", 0.272, 0.4828, 0.9978], ["Ga", 0.5042, 0.2669, 0.9962], ["Ga", 0.7318, 0.0603, 0.9912], ["Ga", 0.5162, 0.7413, 0.0036], ["Ga", 0.774, 0.4591, 0.0083], ["Hf", 0.8815, 0.2831, 0.8179], ["Hf", 0.6257, 0.0612, 0.539], ["O", 0.6854, 0.4718, 0.9574], ["O", 0.8875, 0.7686, 0.5939], ["O", 0.6325, 0.7009, 0.5753], ["O", 0.8761, 0.7729, 0.8912], ["Hf", 0.977, 0.1082, 0.9073], ["Hf", 0.2166, 0.5683, 0.5332], ["O", 0.2963, 0.7476, 0.7461], ["Al", 0.2106, 0.6809, 0.9195], ["Hf", 0.3897, 0.4153, 0.7545], ["N", 0.4787, 0.5569, 0.7848], ["Hf", 0.2032, 0.2946, 0.6862], ["Al", 0.6897, 0.6125, 0.5325], ["N", 0.2757, 0.9624, 0.7093], ["O", 0.7072, 0.3542, 0.6284], ["N", 0.3286, 0.1836, 0.6626], ["O", 0.07, 0.2233, 0.516], ["O", 0.5803, 0.1748, 0.7311], ["Hf", 0.1891, 0.1775, 0.8143], ["N", 0.1063, 0.7832, 0.6635], ["O", 0.223, 0.4046, 0.5623], ["Hf", 0.807, 0.7002, 0.835], ["Hf", 0.9068, 0.1416, 0.5326], ["Hf", 0.1295, 0.9876, 0.6653], ["O", 0.6929, 0.116, 0.6589], ["O", 0.1783, 0.6055, 0.8685], ["N", 0.3155, 0.041, 0.7974], ["Hf", 0.5702, 0.4476, 0.8347], ["N", 0.7903, 0.035, 0.5725], ["Hf", 0.5256, 0.7662, 0.8885], ["Hf", 0.2099, 0.9008, 0.7689], ["N", 0.967, 0.4149, 0.7847], ["Hf", 0.2346, 0.7566, 0.6125], ["Hf", 0.9052, 0.5322, 0.7404], ["N", 0.396, 0.8565, 0.4793], ["O", 0.7978, 0.4375, 0.7016], ["O", 0.8728, 0.3473, 0.9787], ["O", 0.7785, 0.4902, 0.5493], ["Hf", 0.7871, 0.9814, 0.806], ["O", 0.4933, 0.3103, 0.7981], ["Hf", 0.6967, 0.3322, 0.5631], ["N", 0.8856, 0.2519, 0.8873], ["O", 0.5483, 0.2008, 0.5744], ["N", 0.209, 0.8141, 0.8281], ["N", 0.752, 0.216, 0.5124], ["Hf", 0.6443, 0.9793, 0.698], ["Al", 0.6334, 0.217, 0.7866], ["O", 0.1333, 0.0731, 0.8699], ["O", 0.1181, 0.8148, 0.9114], ["Hf", 0.8328, 0.8693, 0.5406], ["O", 0.0335, 0.6708, 0.7485], ["Al", 0.8031, 0.9044, 0.9087], ["O", 0.8502, 0.008, 0.9495], ["O", 0.6609, 0.8881, 0.5155], ["O", 0.5317, 0.6755, 0.9494], ["Hf", 0.936, 0.5987, 0.5528], ["O", 0.5591, 0.7647, 0.7189], ["O", 0.4422, 0.4314, 0.6044], ["Hf", 0.4024, 0.827, 0.6959], ["O", 0.0535, 0.0918, 0.6074], ["O", 0.6546, 0.8641, 0.912], ["O", 0.4884, 0.9563, 0.5668], ["O", 0.7145, 0.3592, 0.8094], ["O", 0.7677, 0.6384, 0.7707], ["Hf", 0.868, 0.1032, 0.6309], ["O", 0.5664, 0.3998, 0.5236], ["O", 0.6437, 0.6298, 0.852], ["O", 0.9606, 0.6046, 0.8396], ["O", 0.6158, 0.0856, 0.8204], ["Hf", 0.3937, 0.0759, 0.6093], ["O", 0.8669, 0.0036, 0.8678], ["N", 0.3436, 0.6815, 0.6589], ["O", 0.0294, 0.1635, 0.7903], ["Hf", 0.3265, 0.6489, 0.8229], ["O", 0.2636, 0.9394, 0.6169], ["Hf", 0.0459, 0.7648, 0.8525], ["O", 0.5246, 0.3983, 0.7053], ["O", 0.055, 0.9486, 0.7409], ["O", 0.0712, 0.1436, 0.9677], ["Hf", 0.9275, 0.8231, 0.7317], ["O", 0.4325, 0.5584, 0.8736], ["Hf", 0.3863, 0.1039, 0.7227], ["Hf", 0.9222, 0.3885, 0.6492], ["Hf", 0.402, 0.3428, 0.5523], ["Hf", 0.1896, 0.6117, 0.7133], ["O", 0.3597, 0.4704, 0.5022], ["Hf", 0.7238, 0.7046, 0.6358], ["Hf", 0.6836, 0.2919, 0.6878], ["O", 0.9016, 0.5553, 0.6185], ["O", 0.5781, 0.0946, 0.4749], ["Hf", 0.7344, 0.3062, 0.9281], ["N", 0.7946, 0.9536, 0.7386], ["O", 0.6856, 0.8658, 0.6509], ["O", 0.4615, 0.7775, 0.8182], ["O", 0.4752, 0.9861, 0.6663], ["N", 0.8271, 0.6994, 0.51], ["N", 0.1756, 0.6076, 0.9704], ["N", 0.4051, 0.398, 0.9721], ["Hf", 0.1427, 0.242, 0.577], ["O", 0.6072, 0.5961, 0.6587], ["O", 0.3424, 0.7584, 0.9046], ["Hf", 0.4503, 0.5162, 0.6591], ["O", 0.9399, 0.9839, 0.6725], ["O", 0.0356, 0.4938, 0.6925], ["O", 0.8923, 0.2642, 0.5879], ["O", 0.1725, 0.6511, 0.474], ["N", 0.2333, 0.5296, 0.7807], ["O", 0.0947, 0.331, 0.6342], ["Hf", 0.9339, 0.1117, 0.7309], ["Hf", 0.4921, 0.7933, 0.5326], ["N", 0.8009, 0.1635, 0.778], ["N", 0.6413, 0.1879, 0.9674], ["Hf", 0.5901, 0.6979, 0.7758], ["O", 0.3427, 0.7014, 0.556], ["O", 0.0379, 0.5036, 0.5117], ["N", 0.9427, 0.9737, 0.5042], ["N", 0.8774, 0.2304, 0.6828], ["O", 0.8695, 0.7062, 0.6815], ["N", 0.1046, 0.6521, 0.5812], ["N", 0.2934, 0.4616, 0.6971], ["O", 0.5012, 0.9619, 0.7471], ["O", 0.669, 0.8438, 0.816], ["O", 0.1007, 0.1484, 0.7013], ["Hf", 0.5123, 0.4902, 0.9314], ["Al", 0.9848, 0.6972, 0.6362], ["O", 0.274, 0.9923, 0.9459], ["Hf", 0.4838, 0.9697, 0.8137], ["N", 0.3067, 0.1804, 0.5649], ["Hf", 0.103, 0.4803, 0.823], ["O", 0.2801, 0.2524, 0.7515], ["O", 0.1742, 0.3301, 0.8449], ["N", 0.5907, 0.3647, 0.8925], ["Hf", 0.2629, 0.93, 0.8879], ["N", 0.9173, 0.8336, 0.8047], ["N", 0.5855, 0.6481, 0.4883], ["O", 0.4435, 0.941, 0.8767]]}, "definitions": "The barrier for holes is the channel's valence edge less the insulator's, and that for electrons is the insulator's conduction edge less the channel's. By our own rule, the glass's valence edge passes over one filled level for every 20 anions, which in oxides usually puts it 0.2 to 0.7 eV under the highest, and with nitrogen can put it further. Its conduction edge passes over up to as many empty levels that are spread over fewer than ten atoms.", "run_times": ["r²SCAN and HSE06 on the channel's crystal in our DFT code (8 atoms): 49 s on 16 vCPUs (AMD EPYC).", "melt, quench and vibrations of the glass with PET-MAD, 6 runs (105 atoms): 884 to 3,028 s each on 4 vCPUs (AMD EPYC, Intel Xeon).", "r²SCAN relaxation of the glass in our DFT code, 6 runs (105 atoms): 165 to 512 s each on 16 vCPUs (AMD EPYC, Intel Xeon).", "levels of the glass in our DFT code, once with HSE06 and twice with dielectric-dependent PBE0, 6 runs (105 atoms): 536 to 952 s each on 16 vCPUs (AMD EPYC, Intel Xeon).", "melt and quench of the insulator on the channel with PET-MAD, 10 runs (225 atoms): 1,006 to 1,425 s each on 16 vCPUs (AMD EPYC, Intel Xeon).", "r²SCAN relaxation of the stack in our DFT code, 10 runs (225 atoms): 273 to 801 s each on 16 vCPUs (AMD EPYC, Intel Xeon)."]}